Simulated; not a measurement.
{"subject": "Diffusion of one Cu adatom on Al(100)", "series": ["Adatoms on Al(100), in which the adatom changes", "Cu adatoms on metals' fcc (100) faces, in which the substrate's metal changes"], "substrate": "The cell has Al₈₀ and one adatom, in 11.28 × 11.28 Å at 90°, and is 23.5 Å high. It was cut from the fcc crystal (a = 3.990 Å in r²SCAN+rVV10), with close-packed rows along x, and its lowest 32 atoms are held. The clean slab was relaxed in each semilocal method, also from one random shake, which found nothing lower by over 0.02 eV. No other reconstruction was tried, whatever the real face does.", "method": {"r²SCAN+rVV10": "Plane-wave PAW in the DFT code, with a cutoff of 450 eV (the middle of a smooth one), 3 × 3 k-points centred on Γ, Gaussian smearing of 0.15 eV extrapolated to zero, and a dipole correction. Sites and saddles were run without spin, unless a test of each found a lower magnetic state. Each site and saddle is converged to 0.03 eV/Å on DFT's own forces, and each saddle's DFT curvature along its path is negative or nearly zero, unless a doubt says otherwise. Forces had an SCF tolerance of 1e-6 eV an atom, which is looser than the default. Each energy had the default, and the program's search for lower electronic states.", "PBEsol": "Converged in the same way at its own lattice constant (+0.6%), with a cutoff of 420 eV. Its points began at r²SCAN+rVV10's, and it had no search of its own for other sites or paths.", "RPBE": "Converged in the same way at its own lattice constant (+1.9%), with a cutoff of 420 eV. Its points began at r²SCAN+rVV10's, and it had no search of its own for other sites or paths.", "search": "The learned potential PET-MAD-S v1.6.0, corrected to this case's 23 r²SCAN+rVV10 points, proposed the structures. From 4 unlike places it found 1 site and traced 2 paths between sites, and 2 exchanges with one surface atom, of which DFT followed the lowest if it came within about 0.6 eV of the hops. Every energy here is DFT's, but which sites a saddle joins, and the stability of each point in other directions, rest on that corrected potential.", "left_out": "The energies have no zero-point or thermal part, and no spin–orbit coupling. The cell is neutral, and the surface has no defects but those named."}, "known_errors": ["Against 87 measured barriers on flat faces, mostly of metals, r²SCAN+rVV10's median error is 26% (0.08 eV), more often too high than too low, which misses our mark of 20%. Between cases that share an adatom or a substrate and differ by over 0.1 eV, it has the right order in 169 of 186 pairs, with a mean error of 47% of the mean difference. The measurements have errors too, and those of different laboratories sometimes differ severalfold. On the 67 that all three have, the median errors are 25% in r²SCAN+rVV10, 26% in PBEsol and 19% in RPBE.", "Against 26 measured adsorption energies of metal atoms, nearly all on metals, r²SCAN+rVV10's median error is 26% (0.53 eV; always guessing the measured median gives 15%), and it binds too strongly in 21. That misses our mark of 10%.", "A harder search from other starts, begun on another potential, was made for 24 random cases of this sort. It changed none of 31 barriers by over 0.03 eV, and 2 more had a value in only one of the searches. Rearranged structures are only met by chance, and it met one over 0.1 eV below the usual search's lowest in 1 of those cases. In one its lowest site was 1.6 eV (20%) higher.", "In 15 random cases on flat metals, two more layers with a finer k-mesh and more vacuum changed barriers by a mean of 0.01 eV (2% of their mean size) and at most 0.03 eV, and adsorption energies by a mean of 0.04 eV (1% or less of their mean size) and at most 0.14 eV. In 1 case the larger cell gave no barrier. In one more the two cells' lowest sites were unlike structures, 2.8 eV apart.", "In 11 random cases on flat metals, a wider cell changed barriers by a mean of 0.01 eV (3% of their mean size) and at most 0.07 eV, and adsorption energies by a mean of 0.04 eV (1% of their mean size) and at most 0.11 eV. In one more the two cells' lowest sites were unlike structures, 1.1 eV apart."], "meanings": "An adsorption energy is from the clean slab and the free atom, and is negative where the atom binds. A barrier for hopping is the highest saddle on the lowest route that was found from the adatom's lowest site to a copy of it, less that site's energy. A structure counts as rearranged, and not as a site, if an atom of the slab has left its place, or if the adatom lies over 2 Å below where it would touch the slab from above (by covalent radii). In an exchange the adatom takes a surface atom's place, and that atom becomes the adatom. Its barrier also counts from the lowest site.", "doubts": ["Some of these results are doubtful; see the notes after them."], "energies_eV": {"barrier for hopping, in the easiest direction": {"r²SCAN+rVV10": 0.57, "PBEsol": 0.571, "RPBE": 0.531}, "barrier for exchange with a surface atom": {"r²SCAN+rVV10": 0.35, "PBEsol": 0.339, "RPBE": 0.351}, "adsorption energy": {"r²SCAN+rVV10": -3.93, "PBEsol": -4.006, "RPBE": -3.135}}, "agreement_between_methods": ["The barrier for hopping spans 0.040 eV among these 3 methods, or 7% of their mean size.", "The adsorption energy spans 0.871 eV among these 3 methods, or 24% of their mean size.", "Of the easiest hop and exchange, exchange is lower in r²SCAN+rVV10, PBEsol and RPBE.", "They agree on the sign of each energy that more than one of them gives."], "rates_per_second": {"about": "At 25, 100, 250 and 400 °C, for crossing one copy of that saddle from the site that its barrier counts from, by transition-state theory with no tunnelling or recrossing. Every method takes r²SCAN+rVV10's prefactors, which treat the adatom alone, on a held slab, as a quantum harmonic oscillator. The prefactors haven't been checked against measurements, and an error of 0.1 eV in a barrier changes a rate 49-fold at 25 °C and 5.6-fold at 400 °C.", "hopping, in the easiest direction": {"prefactor": "4.0e12, 4.0e12, 3.9e12, 3.9e12 (from vibrations of 3.0, 5.9 and 5.9 THz at the site, and 4.6 and 5.9 THz across the saddle)", "r²SCAN+rVV10": "9.3e2, 8.0e4, 1.3e7, 2.1e8", "PBEsol": "8.9e2, 7.7e4, 1.2e7, 2.1e8", "RPBE": "4.2e3, 2.7e5, 3.0e7, 4.2e8", "fastest_over_slowest": "4.7, 3.5, 2.4, 2"}, "exchange with a surface atom": {"prefactor": "4.0e12, 4.0e12, 3.9e12, 3.9e12 (assumed to be that for hopping in the easiest direction, so these rates may be tenfold off or more)", "r²SCAN+rVV10": "4.9e6, 7.5e7, 1.7e9, 9.4e9", "PBEsol": "7.5e6, 1.0e8, 2.1e9, 1.1e10", "RPBE": "4.7e6, 7.2e7, 1.6e9, 9.3e9", "fastest_over_slowest": "1.6, 1.5, 1.3, 1.2"}}, "routes_in_r²SCAN+rVV10": {"barrier for hopping, in the easiest direction": "Routes of this height span the whole plane. On the corrected potential one of them has 1 move, of 2.8 Å, and advances by (0.0, -2.8) Å.", "barrier for exchange with a surface atom": "On the corrected potential the Al atom that is pushed out ends 3.6 Å from where the adatom was."}, "sites_and_saddles_in_r²SCAN+rVV10": {"lowest site": {"place": "a fourfold hollow", "nearest_neighbours_A": "4 Al at 2.35, 1 Al at 2.67", "height_over_the_clean_slab's_outermost_atom_A": 0.76, "most_displaced_atom_of_the_slab": "Al, by 0.27 Å", "adatom's_Hirshfeld_moment_muB": 0.0, "change_in_the_work_function_eV": 0.02, "atoms_around_the_adatom_A": "Cu 0.00 0.00 0.00; Al -1.59 1.59 -0.69; Al 1.59 -1.59 -0.69; Al 1.59 1.59 -0.69; Al -1.59 -1.59 -0.69; Al 0.00 0.00 -2.67; Al 2.84 0.00 -2.79; Al 0.00 2.84 -2.79; Al -2.84 0.00 -2.79; Al 0.00 -2.84 -2.79"}, "saddle of the hop": {"energy_over_the_lowest_site_eV": 0.57, "nearest_neighbours_A": "1 Al at 2.38, 1 Al at 2.39, 1 Al at 2.41, 1 Al at 2.52, 1 Al at 2.77, 1 Al at 2.78, 1 Al at 2.85", "height_over_the_clean_slab's_outermost_atom_A": -0.12, "most_displaced_atom_of_the_slab": "Al, by 2.02 Å, with its neighbours 1 Cu at 2.39, 1 Al at 2.53, 1 Al at 2.62, 1 Al at 2.68 Å", "adatom's_Hirshfeld_moment_muB": 0.0, "change_in_the_work_function_eV": -0.11, "adatom's_rough_share_of_the_motion_along_the_path": 0.74, "atoms_around_the_adatom_A": "Cu 0.00 0.00 0.00; Al 0.75 0.81 -2.11; Al -1.98 0.42 1.27; Al 2.22 -0.89 0.23; Al -0.69 2.42 0.16; Al 0.64 -2.00 -1.81; Al -2.08 0.68 -1.72; Al 2.05 1.98 0.08; Al -0.72 -3.45 0.12; Al -2.17 -2.12 -1.89; Al -3.82 -0.92 0.15; Al -0.75 -0.68 -3.93; Al 3.53 0.72 -1.95; Al 0.69 3.61 -1.97; Al 2.09 -3.64 0.15"}, "saddle of the exchange": {"energy_over_the_lowest_site_eV": 0.35, "nearest_neighbours_A": "2 Al at 2.38, 2 Al at 2.43, 2 Al at 2.72", "height_over_the_clean_slab's_outermost_atom_A": -0.21, "most_displaced_atom_of_the_slab": "Al, by 1.57 Å, with its neighbours 1 Cu at 2.38, 2 Al at 2.56 Å", "adatom's_Hirshfeld_moment_muB": 0.0, "change_in_the_work_function_eV": -0.09, "adatom's_rough_share_of_the_motion_along_the_path": 0.52, "atoms_around_the_adatom_A": "Cu 0.00 0.00 0.00; Al 0.90 0.90 -2.00; Al -1.50 -1.50 1.08; Al 2.32 -0.68 0.26; Al -0.68 2.32 0.26; Al -1.94 0.82 -1.72; Al 0.82 -1.94 -1.72; Al 2.14 2.15 0.19; Al -1.98 -1.98 -1.76; Al -0.44 -3.69 0.27; Al -3.69 -0.44 0.27; Al -0.58 -0.58 -3.84; Al 2.33 -3.47 0.22; Al -3.48 2.33 0.22; Al 0.83 3.67 -1.85; Al 3.67 0.83 -1.85"}, "end of the exchange": {"nearest_neighbours_A": "1 Al at 2.42, 1 Al at 2.46, 2 Al at 2.55, 1 Al at 2.59, 2 Al at 2.60", "height_over_the_clean_slab's_outermost_atom_A": -0.5, "most_displaced_atom_of_the_slab": "Al, by 1.95 Å, with its neighbours 1 Cu at 2.42, 2 Al at 2.57, 1 Al at 2.69 Å", "place": "in the place of the atom that it pushed out", "adatom's_Hirshfeld_moment_muB": 0.0, "change_in_the_work_function_eV": -0.11, "atoms_around_the_adatom_A": "Cu 0.00 0.00 0.00; Al -1.29 -1.28 1.60; Al 1.31 1.31 -1.63; Al 1.28 -1.59 -1.53; Al -1.59 1.28 -1.53; Al 2.54 -0.11 0.49; Al -0.11 2.55 0.49; Al -1.55 -1.55 -1.40; Al 0.02 -3.23 0.56; Al -3.24 0.03 0.56; Al -0.15 -0.15 -3.55; Al 2.70 2.70 0.50; Al 2.75 -2.95 0.51; Al -2.95 2.75 0.51"}}, "clean_surface": {"work_function_eV": {"r²SCAN+rVV10": 4.42, "PBEsol": 4.35, "RPBE": 4.24}}, "free_atom": {"moment_muB": {"r²SCAN+rVV10": 1.0, "PBEsol": 1.0, "RPBE": 1.0}}, "notes_on_the_results": {"doubts": ["At the top of the barrier for hopping in the easiest direction, one of the slab's atoms is 2.0 Å out of its place in r²SCAN+rVV10. So that route isn't the plain hop over a bridge."]}, "run_times": ["r²SCAN+rVV10 relaxation of a bulk metal in the DFT code (1 atoms): 7 s on 8 vCPUs (AMD EPYC).", "r²SCAN+rVV10 relaxation of a clean slab (80 atoms): 103 s on 16 vCPUs (AMD EPYC).", "search for sites and paths on the learned potential PET-MAD-S v1.6.0 (81 atoms): 176 s on 8 vCPUs (AMD EPYC).", "r²SCAN+rVV10 single points that steer the search in the DFT code, 2 runs (81 atoms): 85 to 217 s each on 16 vCPUs (AMD EPYC 9755, Intel Xeon).", "search for sites and paths on the learned potential PET-MAD-S v1.6.0, corrected to the DFT points so far, 7 runs (81 atoms): 159 to 460 s each on 8 vCPUs (AMD EPYC, Intel Xeon).", "r²SCAN+rVV10 points that settle a minimum, and its search for lower states, in the DFT code, 2 runs (81 atoms): 238 to 279 s each on 16 vCPUs (AMD EPYC, AMD EPYC 9755).", "r²SCAN+rVV10 points that settle a saddle, and its search for lower states, in the DFT code, 2 runs (81 atoms): 231 to 497 s each on 16 vCPUs (AMD EPYC, Intel Xeon).", "r²SCAN+rVV10 single point of a clean slab, with the search for lower states, in the DFT code (80 atoms): 111 s on 16 vCPUs (AMD EPYC).", "r²SCAN+rVV10 states of a free atom in the DFT code (1 atoms): 31 s on 8 vCPUs (AMD EPYC).", "r²SCAN+rVV10 single points for the adatom's vibrations in the DFT code, 2 runs (81 atoms): 257 to 263 s each on 16 vCPUs (Intel Xeon).", "PBEsol relaxation of a bulk metal in the DFT code (1 atoms): 5 s on 8 vCPUs (AMD EPYC).", "PBEsol relaxation of a clean slab, 2 runs (80 atoms): 9 to 56 s each on 16 vCPUs (AMD EPYC).", "PBEsol single point of a clean slab, with the search for lower states, in the DFT code (80 atoms): 77 s on 16 vCPUs (AMD EPYC).", "PBEsol states of a free atom in the DFT code (1 atoms): 11 s on 8 vCPUs (AMD EPYC).", "PBEsol points that settle a minimum, and its search for lower states, in the DFT code (81 atoms): 396 s on 16 vCPUs (Intel Xeon).", "PBEsol points that settle a saddle, and its search for lower states, in the DFT code, 2 runs (81 atoms): 139 to 195 s each on 16 vCPUs (Intel Xeon).", "RPBE relaxation of a bulk metal in the DFT code (1 atoms): 6 s on 8 vCPUs (AMD EPYC).", "RPBE relaxation of a clean slab, 2 runs (80 atoms): 12 to 65 s each on 16 vCPUs (AMD EPYC).", "RPBE single point of a clean slab, with the search for lower states, in the DFT code (80 atoms): 87 s on 16 vCPUs (AMD EPYC).", "RPBE states of a free atom in the DFT code (1 atoms): 11 s on 8 vCPUs (AMD EPYC).", "RPBE points that settle a minimum, and its search for lower states, in the DFT code (81 atoms): 106 s on 16 vCPUs (AMD EPYC).", "RPBE points that settle a saddle, and its search for lower states, in the DFT code, 2 runs (81 atoms): 148 to 315 s each on 16 vCPUs (AMD EPYC 9755, Intel Xeon).", "r²SCAN+rVV10 single points that steer the search in the DFT code (81 atoms): 9 s on one H100.", "r²SCAN+rVV10 points that settle a saddle, and its search for lower states, in the DFT code, 3 runs (81 atoms): 38 to 86 s each on one H100.", "r²SCAN+rVV10 single points for the adatom's vibrations in the DFT code (81 atoms): 17 s on one H100.", "PBEsol points that settle a saddle, and its search for lower states, in the DFT code (81 atoms): 40 s on one H100.", "RPBE points that settle a saddle, and its search for lower states, in the DFT code (81 atoms): 24 s on one H100."]}